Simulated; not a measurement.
{"material": "amorphous SiO₂/largely crystalline HfO₂ with an oxide layer of 75% B and 25% Lu", "family": "dipole layers between amorphous silica and largely crystalline hafnia", "design": {"dopant": "Lu", "codopant": "B", "share": 75}, "added_cations_1e14_per_cm2": {"B": 5.44, "Lu": 1.81}, "method": "Learned potentials made this structure. NEP89 quenched the two films, and PET-MAD relaxed them, and then, with every mass set to 25 u, melted the middle of the stack at 5000 K, held it at 3200 K for 4.5 ps, cooled it to 1400 K in 9 ps and then to 100 K, and relaxed it. r²SCAN at 500 eV (PAW, Γ point, dipole correction) then relaxed it for up to 12 steps, towards 0.12 eV/Å. Atoms tagged 0 stayed where the potentials put them, and those tagged 2 moved as one body. The undoped stacks' and crystalline oxides' values were calculated beforehand in the DFT code, with the same PAW files. A threshold shift is the vacuum step of a blank, which is the same stack with a layer of HfO₂, less this stack's.", "check_against_measurements": "This method missed its check: for six elements, differences between mean shifts were 0.32 V off, where 0.25 was allowed and predicting no change gives 0.44. That supports a large change's direction, and not its size. The other quantities are unchecked. No measured shift was compared for B. No measured shift was compared for Lu.", "limits": "There is no silicon channel, gate metal or fixed charge, and the layer was put at the interface by hand. The potentials have no explicit long-range electrostatics. PET-MAD's energies favour large dipoles more than r²SCAN's do, so it probably exaggerates differences between layers. The slab's free faces can set its gap. The melt's height is fixed by an assumed volume for each oxide, which the added thickness mostly repeats.", "note": "This is one small glass. Its step scatters from glass to glass by 0.6 to 1.2 V, depending on the layer, so only the mean of many is a prediction. A state's shares are as the DFT code divides it among the atoms, and another division would give other shares.", "zero_of_the_shifts": "The blank only adds HfO₂ to HfO₂, which should shift nothing, yet its vacuum step lies 0.26 ± 0.05 V from that of the stack with no layer, for an unknown cause. So the zero of these shifts is unsure by about that much, and those from the blank were mostly more negative than the measured ones. This layer's mean shift is negative from the blank and positive from the stack with no layer, so the calculation doesn't show which way it moves a threshold.", "threshold_shift_of_all_cells_V": {"mean": -0.133, "standard_error": 0.079, "cells": 128, "mean_from_the_stack_with_no_layer": 0.132}, "r2SCAN": {"vacuum_step_hafnia_less_silica_eV": -0.734, "slab_gap_eV": 4.332, "highest_filled_state_shares": {"Si": 0.0, "O": 0.95, "Hf": 0.04, "B": 0.0, "Lu": 0.0}, "lowest_empty_state_shares": {"Si": 0.01, "O": 0.48, "Hf": 0.48, "B": 0.02, "Lu": 0.01}, "threshold_shift_V": -1.118, "largest_force_left_eV_per_angstrom": 0.087, "dopants": {"B": {"effective_coordination_number": 2.95, "oxygen_bond_angstrom": 1.37, "share_of_its_oxygens_on_Si": 0.2, "share_of_its_oxygens_on_Hf": 0.6}, "Lu": {"effective_coordination_number": 3.86, "oxygen_bond_angstrom": 2.125, "share_of_its_oxygens_on_Si": 0.5, "share_of_its_oxygens_on_Hf": 0.5}}, "Si_O_Si_bridges": 44, "oxygens_on_one_Si": 8, "O_O_bonds": 0}, "structure_from_the_learned_potentials": {"cell_angstrom": [10.5, 10.5, 29.0], "elements": "Si Si Si O O O O O Si O O O O O O O O O Si O Si O O O Si O O O O O Si O Si O O Si Si O Si Si Si O O O Si O O O Si O O Si O Si Si O O O O O O O O Si O O O Si Si O Si Si Hf O O Hf Hf O Hf O O O O O O Hf O Hf O Hf Hf O O Hf Hf O O O O Hf O O Hf O O O O Hf Hf Hf O Hf O O O O O Hf O O O O O Hf O Hf Hf O Hf O O O Hf O Hf O O O O O Hf O O O B O O O O B O B B B O O O O O O Lu B Lu O", "tags": "10100011001001011011010010101011010110001111011001101101000110010101100012212221222112122222121212221112112111221111212111212122111122222121112111111111111111111111", "positions_angstrom": [[4.723, 8.115, 11.622], [5.356, 6.507, 6.022], [5.499, 1.706, 9.296], [4.18, 5.397, 5.861], [1.628, 4.806, 5.789], [1.114, 8.47, 7.956], [4.965, 2.793, 10.3], [2.348, 3.798, 15.419], [8.049, 5.33, 6.233], [6.78, 2.412, 8.686], [1.357, 0.435, 14.974], [6.089, 2.103, 6.169], [2.906, 4.525, 8.085], [3.021, 3.405, 11.729], [0.042, 10.028, 6.157], [8.427, 3.173, 11.486], [4.886, 7.026, 12.842], [6.75, 5.894, 5.428], [2.993, 5.587, 9.335], [5.577, 9.366, 12.222], [1.043, 8.726, 6.363], [5.298, 7.891, 10.094], [2.514, 9.02, 5.804], [9.442, 9.755, 8.49], [0.377, 1.671, 9.747], [4.476, 9.098, 7.708], [3.133, 8.439, 11.473], [7.927, 3.803, 6.742], [1.399, 9.786, 12.905], [8.487, 1.21, 6.939], [9.569, 4.078, 10.815], [1.855, 1.354, 10.428], [0.017, 8.71, 9.113], [10.39, 4.818, 12.042], [3.513, 2.834, 6.148], [2.743, 1.815, 11.736], [8.643, 1.591, 11.88], [0.571, 7.324, 5.703], [4.574, 1.642, 6.521], [4.758, 7.742, 8.542], [4.487, 3.977, 11.268], [9.59, 1.031, 10.611], [5.79, 0.327, 10.063], [5.496, 4.189, 12.459], [0.358, 5.767, 6.142], [0.162, 3.262, 9.947], [0.833, 9.289, 10.372], [5.62, 6.753, 7.604], [9.351, 6.058, 8.668], [1.742, 5.662, 10.386], [8.831, 5.059, 9.796], [4.083, 9.208, 6.127], [4.253, 5.252, 10.308], [1.2, 5.831, 11.926], [9.804, 0.37, 7.361], [9.699, 7.392, 9.498], [4.896, 7.964, 5.402], [0.142, 5.61, 7.763], [4.504, 1.344, 8.126], [7.074, 1.056, 12.154], [2.091, 5.584, 13.24], [0.369, 1.413, 8.065], [4.37, 0.25, 5.703], [5.138, 6.974, 14.469], [9.456, 5.36, 5.407], [0.747, 7.384, 12.079], [3.315, 7.041, 8.708], [1.554, 8.73, 11.707], [5.656, 0.374, 11.672], [8.207, 6.273, 7.554], [3.06, 4.377, 6.461], [7.349, 2.369, 7.15], [8.465, 5.92, 15.431], [9.891, 5.164, 23.541], [6.395, 7.971, 23.597], [0.824, 9.67, 16.36], [1.145, 9.122, 23.166], [9.893, 10.414, 23.542], [8.142, 3.872, 23.17], [5.486, 8.454, 14.988], [1.143, 7.652, 21.775], [1.142, 5.128, 21.583], [2.892, 5.164, 23.537], [6.17, 2.121, 16.245], [2.607, 0.992, 19.888], [2.893, 1.289, 22.067], [10.426, 5.45, 15.17], [8.145, 9.121, 23.17], [6.39, 2.722, 23.598], [6.392, 1.285, 22.072], [1.143, 3.872, 23.165], [8.141, 2.401, 21.784], [6.474, 1.124, 19.892], [2.894, 6.538, 22.067], [8.165, 5.357, 19.256], [4.652, 10.378, 21.585], [4.921, 6.997, 18.185], [2.894, 7.974, 23.593], [4.648, 5.129, 21.586], [4.644, 3.872, 23.168], [3.019, 4.03, 19.431], [2.886, 6.531, 19.939], [0.85, 10.115, 19.576], [8.144, 7.651, 21.781], [8.206, 5.884, 17.361], [8.115, 0.827, 17.928], [8.142, 5.125, 21.587], [3.121, 7.718, 17.278], [1.884, 5.774, 15.219], [9.706, 2.116, 18.017], [4.646, 7.653, 21.779], [9.891, 1.286, 22.07], [2.004, 5.957, 17.468], [5.57, 3.92, 18.58], [1.779, 8.01, 15.709], [6.598, 8.729, 18.838], [8.142, 10.376, 21.588], [6.575, 2.259, 18.292], [6.392, 5.162, 23.544], [3.342, 2.177, 16.905], [8.338, 7.781, 14.78], [3.856, 6.546, 15.406], [1.142, 10.378, 21.583], [7.957, 10.044, 19.489], [9.896, 7.974, 23.593], [2.334, 2.374, 18.581], [4.647, 9.122, 23.168], [1.141, 2.401, 21.776], [1.345, 5.34, 19.333], [1.75, 8.914, 18.142], [4.341, 2.515, 14.855], [0.627, 3.496, 18.683], [6.394, 6.536, 22.071], [4.644, 2.403, 21.778], [9.892, 6.537, 22.069], [6.394, 10.412, 23.546], [2.894, 10.415, 23.536], [9.919, 1.097, 19.955], [2.891, 2.724, 23.591], [4.53, 9.176, 17.645], [4.653, 5.401, 19.493], [9.872, 2.555, 16.193], [9.894, 2.724, 23.595], [9.962, 6.056, 19.808], [5.215, 1.543, 15.48], [7.334, 9.909, 15.296], [9.455, 1.54, 13.242], [1.795, 1.641, 13.056], [8.212, 3.384, 18.762], [6.012, 9.692, 15.107], [8.239, 4.134, 14.469], [3.272, 2.861, 15.727], [1.49, 0.43, 13.638], [8.369, 8.997, 15.368], [6.495, 6.146, 19.995], [9.46, 9.363, 16.107], [9.684, 9.066, 19.396], [6.288, 5.868, 14.841], [0.859, 0.797, 17.812], [5.138, 0.27, 15.042], [6.197, 3.828, 14.295], [5.426, 8.36, 18.265], [10.181, 3.195, 14.319], [4.156, 1.004, 12.016]]}, "structure_after_r2SCAN": {"cell_angstrom": [10.5, 10.5, 29.0], "elements": "Si Si Si O O O O O Si O O O O O O O O O Si O Si O O O Si O O O O O Si O Si O O Si Si O Si Si Si O O O Si O O O Si O O Si O Si Si O O O O O O O O Si O O O Si Si O Si Si Hf O O Hf Hf O Hf O O O O O O Hf O Hf O Hf Hf O O Hf Hf O O O O Hf O O Hf O O O O Hf Hf Hf O Hf O O O O O Hf O O O O O Hf O Hf Hf O Hf O O O Hf O Hf O O O O O Hf O O O B O O O O B O B B B O O O O O O Lu B Lu O", "tags": "10100011001001011011010010101011010110001111011001101101000110010101100012212221222112122222121212221112112111221111212111212122111122222121112111111111111111111111", "positions_angstrom": [[4.792, 8.035, 11.599], [5.356, 6.507, 6.022], [5.502, 1.704, 9.295], [4.18, 5.397, 5.861], [1.628, 4.806, 5.789], [1.114, 8.47, 7.956], [4.944, 2.786, 10.283], [2.786, 3.535, 15.102], [8.049, 5.33, 6.233], [6.78, 2.412, 8.686], [2.117, 0.143, 14.922], [6.089, 2.103, 6.169], [2.906, 4.525, 8.085], [2.965, 3.336, 11.663], [0.042, 10.028, 6.157], [8.391, 3.156, 11.493], [5.101, 6.904, 12.726], [6.75, 5.894, 5.428], [2.977, 5.587, 9.322], [5.586, 9.333, 12.194], [1.043, 8.726, 6.363], [5.347, 7.877, 10.06], [2.514, 9.02, 5.804], [9.442, 9.755, 8.49], [0.325, 1.653, 9.728], [4.476, 9.098, 7.708], [3.182, 8.284, 11.47], [7.927, 3.803, 6.742], [1.496, 9.693, 12.867], [8.487, 1.21, 6.939], [9.542, 4.066, 10.817], [1.782, 1.305, 10.416], [0.017, 8.71, 9.113], [10.404, 4.782, 12.019], [3.513, 2.834, 6.148], [2.705, 1.753, 11.69], [8.609, 1.55, 11.83], [0.571, 7.324, 5.703], [4.574, 1.642, 6.521], [4.758, 7.742, 8.542], [4.434, 3.95, 11.262], [9.496, 1.013, 10.519], [5.834, 0.329, 10.057], [5.435, 4.136, 12.454], [0.358, 5.767, 6.142], [0.116, 3.236, 9.95], [0.869, 9.231, 10.374], [5.62, 6.753, 7.604], [9.351, 6.058, 8.668], [1.676, 5.644, 10.298], [8.823, 5.057, 9.796], [4.083, 9.208, 6.127], [4.201, 5.246, 10.331], [1.217, 5.783, 11.864], [9.804, 0.37, 7.361], [9.69, 7.395, 9.489], [4.896, 7.964, 5.402], [0.142, 5.61, 7.763], [4.504, 1.344, 8.126], [6.996, 1.12, 12.193], [2.248, 5.492, 13.049], [0.369, 1.413, 8.065], [4.37, 0.25, 5.703], [5.482, 6.696, 14.315], [9.456, 5.36, 5.407], [0.75, 7.32, 12.075], [3.315, 7.041, 8.708], [1.608, 8.628, 11.682], [5.626, 0.341, 11.656], [8.207, 6.273, 7.554], [3.06, 4.377, 6.461], [7.349, 2.369, 7.15], [8.785, 5.65, 15.274], [10.313, 4.724, 23.311], [6.816, 7.53, 23.366], [1.311, 9.343, 16.148], [1.566, 8.682, 22.935], [10.315, 9.974, 23.312], [8.563, 3.431, 22.94], [5.936, 8.128, 14.884], [1.565, 7.212, 21.545], [1.563, 4.687, 21.353], [3.313, 4.724, 23.306], [6.573, 1.832, 16.001], [3.028, 0.585, 19.672], [3.315, 0.848, 21.836], [10.759, 5.158, 15.052], [8.566, 8.681, 22.94], [6.811, 2.281, 23.367], [6.814, 0.845, 21.842], [1.564, 3.432, 22.935], [8.562, 1.96, 21.553], [6.91, 0.728, 19.652], [3.315, 6.098, 21.837], [8.577, 4.942, 19.056], [5.073, 9.937, 21.354], [5.375, 6.576, 17.957], [3.315, 7.534, 23.362], [5.07, 4.688, 21.355], [5.065, 3.431, 22.937], [3.426, 3.627, 19.257], [3.307, 6.142, 19.676], [1.273, 9.719, 19.353], [8.565, 7.211, 21.551], [8.565, 5.547, 17.194], [8.54, 0.436, 17.673], [8.564, 4.684, 21.356], [3.531, 7.301, 17.152], [2.214, 5.496, 15.053], [10.139, 1.715, 17.785], [5.067, 7.212, 21.548], [10.312, 0.845, 21.839], [2.378, 5.55, 17.262], [5.974, 3.498, 18.357], [2.163, 7.63, 15.546], [7.057, 8.319, 18.582], [8.564, 9.935, 21.357], [7.01, 1.862, 18.055], [6.814, 4.722, 23.314], [3.732, 1.951, 16.667], [8.752, 7.516, 14.642], [4.231, 6.247, 15.268], [1.563, 9.937, 21.353], [8.398, 9.652, 19.242], [10.318, 7.533, 23.363], [2.77, 1.986, 18.374], [5.068, 8.682, 22.937], [1.562, 1.96, 21.546], [1.75, 4.918, 19.119], [2.18, 8.556, 17.927], [4.739, 2.172, 14.611], [1.053, 3.083, 18.476], [6.816, 6.095, 21.84], [5.065, 1.962, 21.547], [10.314, 6.096, 21.838], [6.815, 9.972, 23.316], [3.316, 9.974, 23.305], [10.312, 0.671, 19.722], [3.312, 2.284, 23.361], [4.934, 8.768, 17.498], [5.077, 4.982, 19.269], [10.378, 2.146, 15.964], [10.315, 2.283, 23.364], [10.373, 5.635, 19.594], [5.607, 1.229, 15.274], [7.743, 9.659, 15.056], [9.476, 1.418, 13.134], [1.82, 1.542, 13.062], [8.64, 2.992, 18.498], [6.419, 9.385, 14.95], [8.582, 3.874, 14.365], [3.671, 2.58, 15.459], [1.816, 0.264, 13.629], [8.812, 8.779, 15.108], [6.907, 5.724, 19.779], [9.97, 9.23, 15.681], [10.114, 8.67, 19.08], [6.647, 5.576, 14.578], [1.305, 0.428, 17.616], [5.502, -0.07, 14.93], [6.576, 3.49, 14.002], [5.867, 7.943, 18.048], [10.512, 2.969, 14.153], [4.098, 0.916, 11.934]]}, "run_times": ["melt and quench of 2 cells with the learned potential PET-MAD, 64 runs (164 atoms): 1,990 to 3,538 s each on 4 vCPUs (AMD EPYC, Intel Xeon).", "r²SCAN relaxation, 128 runs (164 atoms): 103 to 1,039 s each on 16 vCPUs (AMD EPYC, Intel Xeon).", "HSE06 single point, 4 runs (164 atoms): 439 to 869 s each on 16 vCPUs (AMD EPYC, Intel Xeon)."]}